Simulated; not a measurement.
{"formula": "V7Fe", "space_group": "I4/mmm", "property": "magnetic moments under pressure", "method": {"name": "r²SCAN, from cells of slightly less and more volume with the shape and atoms relaxed, at 0 K", "program": "dft", "known_error": "In our tests of r²SCAN on three strongly magnetic metals, the net moment's fall with pressure was within 12% of the measured one in two of them, but three times too small in YFe₂, and in 29 crystals whose d ln m/d ln V was 1 or more, another meta-GGA found no magnetic order in half, and typically differed by a factor of two in the rest."}, "notes": ["The remaining notes are on the crystal's structure and ground state.", "r²SCAN puts the magnetic metals Cr, Fe and Co too low in energy beside many of their compounds, so one that has been made can seem unstable, most of all where that element is among its competing phases.", "r²SCAN can give a metal moments that are too large, or that the real one lacks, and can choose the wrong order."], "structure": {"cell": {"a": 4.167, "c": 11.82}, "sites": [["V", "2a", 0, 0, 0], ["V", "4e", 0, 0, 0.247], ["V", "8g", 0, 0.5, 0.1229], ["Fe", "2b", 0, 0, 0.5]], "relaxed_in": "r²SCAN", "starting_structure": "a calculated one from the Alexandria database"}, "values": {"log_moment_slope_with_log_volume": 11.1, "hydrostatic_bulk_modulus_GPa": 156}, "ground_state": {"method": "r²SCAN", "program": "dft", "energy_above_hull_meV_per_atom": 7, "magnetic_order": "antiferromagnetic"}, "notes_on_the_results": {"notes": ["With 2% less and more volume (steps of 0.02 in ln V), and the shape and atoms relaxed, in the same magnetic order, the pressure changes by +3.27 and −2.98 GPa, which is a bulk modulus of 156 GPa. Each 1% of volume changes a by 0.34% and c by 0.32%.", "The integral of the spin density's size, which is 0.54 μB per atom, changes by −23.71% when squeezed and by +20.62% when stretched, so d ln m/d ln V is 11.08."]}, "run_times": {"this_property": ["r²SCAN relaxation in a fixed cell, 6 runs (16 atoms, 432 k-points, spin-polarised): from 23 s (1 step) to 41 s (3 steps) on 16 vCPUs (AMD EPYC), summing to 3.5 min."]}}